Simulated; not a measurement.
{"formula": "TlFe3(SO4)2(OH)6", "space_group": "R-3m", "property": "magnetic ground state among collinear orders", "method": {"name": "r²SCAN+U (U = 2.5 eV on Fe)", "program": "dft", "known_error": "On oxides and halides with a U in our tests, it told rightly whether a magnet has a net moment or is an antiferromagnet in 158 of 184, missed measured ordered moments by 0.3 μB on average, and gave an order to 10 of 11 that really have none. Its competing phases and elements may have used one too. Put on one zero, their energies agreed within 0.13 meV per atom in nine of ten, but about one magnetic run in fifty ended in another state."}, "notes": ["The moments are spins alone, and a site's is that within a sphere whose radius is about 0.4 of its atom's shortest bond.", "A label such as O3 counts that element's sites, in the structure's order.", "The values with spin–orbit coupling rest on a further run, with no atom moved and the spins started along c. All the others leave it out.", "In our tests on oxides, the gap in r²SCAN with a U missed measured ones by 0.5 eV on average, and was about as often too wide as too narrow."], "caution": "Some of these results are doubtful; see the notes after them.", "values": {"magnetic_order": "ferrimagnetic", "kind_of_order_is_decided_in_this_method": false, "net_moment_μB_per_formula_unit": 5.0, "magnetisation_T": 0.21, "site_moments_μB": {"Fe": [4.05, -4.03], "O3": [0.08, 0.0], "O2": [0.06, -0.05]}, "with_spin_orbit": {"sizes_of_spin_moments_μB": {"Fe": 4.04}, "net_spin_moment_μB_per_formula_unit": 5.0}, "without_it_on_the_same_k_points": {"sizes_of_spin_moments_μB": {"Fe": 4.04}, "net_spin_moment_μB_per_formula_unit": 5.0}, "list_of_orders": [{"order": "spins opposed in 2/3 of the Fe–Fe pairs at 3.69 Å, 1/3 at 6.26 Å and 1/3 at 6.39 Å", "energy_meV_per_magnetic_atom": -70}, {"order": "spins opposed in 2/3 of the Fe–Fe pairs at 3.69 Å, 2/3 at 6.26 Å and 1/3 at 6.39 Å", "energy_meV_per_magnetic_atom": -69}, {"order": "spins opposed in 2/3 of the Fe–Fe pairs at 3.69 Å, 1/3 at 6.26 Å and 2/3 at 6.39 Å", "energy_meV_per_magnetic_atom": -69}, {"order": "the ground state's order (spins opposed in 2/3 of the Fe–Fe pairs at 3.69 Å, 2/3 at 6.26 Å and 2/3 at 6.39 Å)", "energy_meV_per_magnetic_atom": -69}, {"order": "parallel spins", "energy_meV_per_magnetic_atom": 0}]}, "structure": {"cell": {"a": 7.365, "c": 17.638}, "sites": [["Tl", "3a", 0, 0, 0], ["Fe", "9d", 0.5, 0, 0.5], ["H", "18h", 0.1382, 0.8618, 0.5557], ["S", "6c", 0, 0, 0.3053], ["O", "6c", 0, 0, 0.3882], ["O", "18h", 0.1097, 0.8903, 0.7235], ["O", "18h", 0.1281, 0.8719, 0.1373]], "relaxed_in": "r²SCAN+U (U = 2.5 eV on Fe)", "starting_structure": "a measured one from the Crystallography Open Database"}, "ground_state": {"method": "r²SCAN+U", "program": "dft", "energy_above_hull_meV_per_atom": 0}, "notes_on_the_results": {"notes": ["By their coarse meshes of k-points, the list's energies can be several meV off.", "The crystal's relaxation began in space group R32 with 26 atoms in the primitive cell, and ended within 0.03 Å of the higher symmetry of space group R-3m.", "The magnetic order is undecided, since the lowest states are too close to rank with confidence. One of them has opposed spins and no net moment, and the values are for another. Spins are opposed in 2/3 of the Fe–Fe pairs at 3.68 Å.", "No state is clearly lower than this one, of those found from eight collinear starts. The list's distances and energies, per Fe, are from rougher runs with fewer k-points, on the structure relaxed from parallel spins. With the two compared states relaxed and with the full k-points, this state lies 71 meV per Fe below parallel spins. The gap depends on the order: in r²SCAN+U and on the same k-points, another state, with opposed spins and no net moment, has a gap that is 0.17 eV wider. The list leaves out further states, from −37 up.", "By our own fit to the orders' energies, the Fe–Fe pairs at 3.69 Å favour opposed spins, yet this order has 1/3 of them parallel. So a non-collinear order, which this search leaves out, is likely to be lower.", "In its magnetic order, a distortion shifts atoms by up to 0.01 Å, which is averaged out in the structure that is given."]}}